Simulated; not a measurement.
{"formula": "La2MnO2Se2", "space_group": "P-4m2", "property": "magnetic ordering temperature, exchange couplings and magnons", "method": {"name": "r²SCAN fit to collinear orders' energies, with a classical Monte Carlo", "program": "The DFT code and UppASD 6.0.2", "known_error": "On insulators in our tests, it came within a quarter of the measured ordering temperature for 8 of 17, and was mostly too high."}, "notes": ["The couplings are from the energies of collinear orders, with the relaxed crystal held. 14 runs were made, in cells of up to 28 atoms. The k-meshes have 16 to 36 points.", "The Curie–Weiss temperature is much rougher than an ordering temperature, and can have the wrong sign where couplings compete.", "A coupling's neighbours are the number of such pairs that an atom of its first site has, on average.", "With the same couplings, quantum spins S would have mean-field and Curie–Weiss temperatures (S + 1)/S times as large as these classical ones.", "For Cr, Mn, Fe and Ni, r²SCAN's couplings are about 1.2 to 2.2 times too strong (judging by Alaei et al., arXiv:2504.15764). Classical spins order too low, which partly hides that in the temperature.", "The remaining notes are on the crystal's structure and ground state.", "r²SCAN can choose the wrong magnetic order, or give one to a crystal that really has none."], "caution": "Some of these results are doubtful; see the notes after them.", "values": {"neel_temperature_K": 159, "mean_field_temperature_K": 416, "curie_weiss_temperature_K": -454, "model_keeps_the_order": true, "magnon_bandwidth_meV": 44, "fastest_magnon_speed_km_per_s": 18, "mean_spins_with_what_they_induce_μB": {"Mn": 5.0}, "chief_couplings": [{"pair": "Mn–Mn", "distance_Å": 4.05, "neighbours": 4, "spins": "opposed", "J_meV": -28.1}, {"pair": "Mn–Mn", "distance_Å": 5.73, "neighbours": 4, "spins": "parallel", "J_meV": -0.17}, {"pair": "Mn–Mn", "distance_Å": 8.1, "neighbours": 4, "spins": "parallel", "J_meV": -1.1}]}, "structure": {"cell": {"a": 4.052, "c": 9.099}, "sites": [["La", "2g", 0, 0.5, 0.3642], ["Mn", "1a", 0, 0, 0], ["O", "1c", 0.5, 0.5, 0.5], ["O", "1d", 0, 0, 0.5], ["Se", "2g", 0, 0.5, 0.831]], "relaxed_in": "r²SCAN", "starting_structure": "a guess, made by putting other elements into another crystal's structure, and relaxing or resizing it with learned potentials"}, "ground_state": {"method": "r²SCAN", "program": "dft", "energy_above_hull_meV_per_atom": 0, "magnetic_order": "antiferromagnetic"}, "notes_on_the_results": {"notes": ["They are fitted to E = −Σ J e·e over pairs of unit vectors, so a positive J favours parallel spins. There are 4 couplings, out to 9.1 Å, which take in those of longer bonds. Of the couplings, 1 is too small to tell from none, and taken as none. The fit misses the energies by 0.17 meV per spin, where those energies span 110 meV per spin.", "All of one atom's couplings add up to: Mn +108 meV. In such a sum each counts as positive where it favours this order. In the model, parallel spins lie 113 meV per spin above this order, with the structure held.", "In the model this order is stable against every small turn, so no spiral, canting or other order lies lower.", "In one direction its order has next to no stiffness, since its layers or chains are hardly coupled or since couplings cancel, and a lone layer or chain of such spins never quite orders. So the Monte Carlo's figure is only an estimate: the temperature at which the order spreads across the finite sample that was simulated, or across one of its layers. Whether and where the real crystal orders would depend on its anisotropy and on quantum fluctuations, which are left out.", "The magnons are from linear spin-wave theory without anisotropy. The long waves' speed in the slowest direction couldn't be settled.", "The remaining notes are on the crystal's structure and ground state.", "Without a U, the gap in r²SCAN of a compound with moments on an open d shell can be several times too narrow."]}, "run_times": {"this_property": ["r²SCAN single point, 14 runs (spin-polarised): from 15 s (14 atoms, 32 k-points) to 49 s (28 atoms, 16 k-points) on 4 vCPUs (Intel Xeon), summing to 6.6 min.", "UppASD, classical Heisenberg Monte Carlo temperature scan with the model's ground state and spin waves (2 spins and 12 couplings per cell, supercells of some thousands of spins): 22 s on 16 vCPUs (Intel Xeon).", "Together these used 32 vCPU-minutes."]}}